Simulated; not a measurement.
{"formula": "RbLaMgCl6", "space_group": "P-31c", "property": "Bader charges", "method": {"name": "r²SCAN+rVV10, with Bader's analysis of the density", "program": "our DFT code", "known_error": "In our tests on over 100 crystals, our DFT code's and VASP's mean charges of an element differed by 0.01 e in the median, and by about 0.3 e at most, in perchlorates, where our DFT code's match a calculation with all the electrons."}, "notes": ["A Bader charge is not an oxidation state: in a salt it's usually smaller, and in an alloy it also counts how the atoms share the space.", "Our own script averages the atoms' charges, and gives any maximum of the density on a bond between two like atoms of a non-metal or metalloid to those atoms.", "The remaining notes are on the crystal's structure and ground state.", "The gap of a halide in r²SCAN+rVV10 is typically 25 to 35% too narrow, by our tests."], "structure": {"cell": {"a": 6.974, "c": 13.577}, "sites": [["Rb", "2b", 0, 0, 0], ["La", "2c", "1/3", "2/3", 0.25], ["Mg", "2d", "2/3", "1/3", 0.25], ["Cl", "12i", 0.0301, 0.3882, 0.6408]], "relaxed_in": "r²SCAN+rVV10", "starting_structure": "a calculated one from the Alexandria database"}, "values": {"mean_charges_e": {"Rb": 0.88, "La": 2.13, "Mg": 1.74, "Cl": -0.79}, "mean_basin_volumes_Å3": {"Rb": 29.0, "La": 21.0, "Mg": 5.5, "Cl": 36.2}}, "ground_state": {"method": "r²SCAN+rVV10", "program": "our DFT code", "energy_above_hull_meV_per_atom": 83, "magnetic_order": "none"}, "notes_on_the_results": {"notes": ["The basins leave out 5% of the cell, where the density is under 0.001 electrons per bohr³."]}, "run_times": {"this_property": ["Our DFT code, r²SCAN+rVV10 single point with Bader charges (18 atoms, 75 k-points): 12 s on 16 vCPUs (Intel Xeon)."]}}